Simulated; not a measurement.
{"formula": "C7H14O6", "space_group": "C2", "property": "effective masses", "method": {"name": "r²SCAN+rVV10 without spin–orbit coupling or phonons, as the bare bands' conductivity masses, averaged over each edge's carriers at 300 K", "program": "The DFT code and BoltzTraP2 26.3.1"}, "notes": ["A carrier's mass is the harmonic mean over directions.", "The distance to the next band is the least at one k-point, among the states within 0.1 eV of the edge.", "A density-of-states mass gives the effective density of states at 300 K, and can lie under the conductivity mass where a band isn't parabolic.", "Values are capped at 50 mₑ. A heavier mass is only rough, and the interpolation's noise can make it far too light.", "Coordinates of k are in the reciprocal axes of the conventional cell.", "The remaining notes are on the crystal's structure and ground state.", "In a crystal of molecules, the gap in r²SCAN+rVV10 was typically 35 to 45% narrower than by G₀W₀ in our tests."], "values": {"electron_mass_mₑ": 3.5, "electron_masses_by_direction_mₑ": {"along b": 1.6, "along a": 5.8, "normal to the ab plane": 18}, "electron_density_of_states_mass_mₑ": 4.3, "effective_density_of_conduction_states_at_300_K_per_cm3": 2.3e+20, "conduction_bottom_at": "zone-boundary point k = (1, 0, 0)", "distance_to_the_next_conduction_band_eV": 0.5, "hole_mass_mₑ": 38, "hole_masses_by_direction_mₑ": {"at 10° from the normal to the ab plane": 21, "at 10° from a": 47, "along b": "over 50"}, "hole_density_of_states_mass_mₑ": 21, "effective_density_of_valence_states_at_300_K_per_cm3": 2.4e+21, "valence_top_at": "zone-boundary point k = (0.5, 0.5, 0)", "distance_to_the_next_valence_band_eV": 0.04}, "structure": {"cell": {"a": 14.75, "b": 5.422, "c": 10.393, "beta": 100.26}, "sites": [["C", "4c", 0.0114, 0, 0.2055], ["C", "4c", 0.034, 0.794, 0.7284], ["C", "4c", 0.0626, 0.1642, 0.8697], ["C", "4c", 0.0966, 0.913, 0.6441], ["C", "4c", 0.1681, 0.0784, 0.7277], ["C", "4c", 0.2014, 0.5366, 0.1002], ["C", "4c", 0.2275, 0.2093, 0.641], ["H", "4c", 0.0301, 0.4734, 0.3247], ["H", "4c", 0.031, 0.3235, 0.9086], ["H", "4c", 0.0525, 0.9194, 0.1376], ["H", "4c", 0.055, 0.0341, 0.5725], ["H", "4c", 0.076, 0.6785, 0.802], ["H", "4c", 0.1034, 0.0624, 0.9513], ["H", "4c", 0.1027, 0.6967, 0.4962], ["H", "4c", 0.1299, 0.0639, 0.3165], ["H", "4c", 0.1422, 0.5234, 0.1504], ["H", "4c", 0.1842, 0.2511, 0.5464], ["H", "4c", 0.1874, 0.4363, 0.0081], ["H", "4c", 0.214, 0.73, 0.0806], ["H", "4c", 0.219, 0.5811, 0.3763], ["H", "4c", 0.2242, 0.5578, 0.6769], ["O", "4c", 0.0348, 0.6468, 0.3499], ["O", "4c", 0.0691, 0.1464, 0.3], ["O", "4c", 0.1213, 0.2636, 0.7873], ["O", "4c", 0.1431, 0.7385, 0.5793], ["O", "4c", 0.2194, 0.9246, 0.8229], ["O", "4c", 0.2299, 0.9261, 0.3017]], "relaxed_in": "r²SCAN+rVV10", "starting_structure": "a measured one from the Crystallography Open Database"}, "ground_state": {"method": "r²SCAN+rVV10", "program": "dft", "energy_above_hull_meV_per_atom": 217, "magnetic_order": "none"}, "notes_on_the_results": {"notes": ["Holes, whose edge lies at the zone-boundary point k = (0.5, 0.5, 0): 20.7 mₑ at 10° from the normal to the ab plane, 46.7 at 10° from a and 110 along b, with a harmonic mean of 38.1. Their density-of-states mass, with all bands and valleys, is 20.9 mₑ. At the edge's own wavevector, the next band lies 0.14 eV lower. Among the states within 0.1 eV of the edge, that vertical distance falls to about 0.04 eV.", "The remaining notes are on the crystal's structure and ground state.", "Its volume ends 6% smaller than in the measured structure from which it began. The calculation leaves out thermal and zero-point expansion."], "on_the_method": {"known_error": "We have no test on crystals of molecules or on bands as narrow as its electrons' and holes', whose masses depend strongly on the functional, and whose real carriers often hop as small polarons."}}, "run_times": {"this_property": ["r²SCAN+rVV10 single point with band energies, 4 runs (54 atoms, 30 k-points): from 20 s (bands at 50 k-points) to 1.7 min (bands at 320 k-points) on 16 vCPUs (AMD EPYC), summing to 4.1 min.", "BoltzTraP2, band interpolation and Boltzmann transport (54 atoms, 5 bands, 190 irreducible k-points): 4 s on 4 vCPUs (AMD EPYC).", "Together these used 66 vCPU-minutes."]}}